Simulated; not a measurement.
{"formula": "LaInO3", "space_group": "Pnma", "property": "the band gap in LAK, TASK, mTASK or HLE17, semilocal stand-ins for a hybrid", "method": {"name": "a meta-GGA made for gaps, starting from the crystal as relaxed in r²SCAN", "program": "VASP 6.6.1", "settings": {"functional": "TASK"}, "run_in": "TASK", "in_general": "Each meta-GGA is self-consistent on the ground state's structure and magnetic order, without spin–orbit coupling. Against measured gaps, our mean signed errors for s–p semiconductors and for insulators over 4.5 eV were: TASK +0.1 and −0.5 eV, mTASK +0.4 and +0.5, LAK −0.2 and −2.4, HLE17 −0.3 and −1.7, and r²SCAN −0.6 and −2.5. All were low for oxides with empty d shells, and TASK averaged −0.7 in oxides and fluorides. VASP gives the levels, and our own scripts find the band edges. Any check in GPAW calls Libxc through a wrapper of our own for LAK and HLE17, and makes some of its PAW files afresh."}, "values": {"band_gap_in_TASK_in_eV": 4.47, "excess_of_the_least_direct_gap_over_the_band_gap_in_TASK_in_eV": 0}, "structure": {"cell": {"a": 5.95, "b": 8.251, "c": 5.735}, "sites": [["La", "4c", 0.0533, 0.25, 0.4845], ["In", "4a", 0, 0, 0], ["O", "4c", 0.4552, 0.25, 0.6129], ["O", "8d", 0.1983, 0.5597, 0.696]], "relaxed_in": "r²SCAN", "starting_structure": "a measured one from the Crystallography Open Database"}, "notes_on_the_results": {"notes": ["Band gap in TASK, by VASP, on the structure that r²SCAN gave: 4.47 eV, direct, at Γ.", "Band gap in r²SCAN itself, by our DFT code in the ground state: 3.50 eV, direct, at Γ."]}, "run_times": {"this_calculation": ["VASP, TASK ground state and band-edge search (20 atoms, 36 k-points): 48 min on 16 vCPUs (AMD EPYC)."]}}